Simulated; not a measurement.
{"pair": "Sc–I", "atomic_numbers": [21, 53], "series": ["Short-range repulsion between Sc and another atom", "Short-range repulsion between I and another atom"], "about": "The energy of two neutral atoms as they're pushed together, over that of the separate atoms in the same method. It sets how an ion scatters and slows in plasma etching, sputtering and implantation. Each value is that of the lowest electronic state found with the nuclei at rest. A real collision can be too fast to stay in that state, and can eject electrons, and in a solid the neighbours change the last few eV.", "method": "All-electron calculations in PySCF, spin-unrestricted, with scalar relativity (spin-free X2C), Gaussian nuclei, density fitting and no spin–orbit coupling. The basis is Dyall's uncontracted all-electron triple-zeta one, to which we added even-tempered diffuse functions, and d and f functions in its gaps. It has no counterpoise correction. Of the functionals, r²SCAN is the main one, and only ωB97M-V has a term for dispersion.", "search": "At each distance r²SCAN searched the spins and the numbers of filled σ, π, δ and φ orbitals, in the like double-zeta basis, with real orbitals and the symmetry C2v. It moved one electron at a time, tried the neighbouring distances' configurations and orbitals, and tried opposite spins on the two atoms. The other methods ranked up to twelve of its configurations within 2 eV of its lowest, in that basis. Its own lowest few and each of theirs were then run in the triple-zeta basis, where each method gives its lowest. They all start from r²SCAN's orbitals, so they can miss a state that it puts higher or lacks, as where Hartree–Fock would part the two spins further, or slide into another of the same symmetry. No solution's stability was tested, so one may be a saddle point, and too high. For each free atom, up to eight within 2 eV were run in every method. A d-block atom was also run from every high-spin filling of its s and d orbitals, and of their hybrids. Under about 100 eV, Hartree–Fock then made a like search of its own for the pair, and gives the lower of its two results. MP2 and CCSD(T) weren't run on that search's states.", "correlated_methods": "CCSD(T) is unrestricted MP2 in the triple-zeta basis, plus the difference between CCSD(T) and MP2 in the double-zeta one, without its highest empty orbitals. For the pair it's the lowest over the configurations that are lowest in r²SCAN, ωB97M-V or MP2. A run with an amplitude over 0.6 has broken down, and isn't counted, for the pair or for an atom. CCSD(T) also needs the same Hartree–Fock determinant in both bases. So under 100 eV it isn't given where a jump in the difference between their MP2 correlation energies suggests otherwise, as at about 0.2% of points. MP2 and CCSD(T) correlate the outer 36 of the 74 electrons, and are given only at distances where a gap still lies between those and the rest. In MP2 tests of four heavy pairs that freeze shallow shells, that raised the repulsion by up to 4% at 20 to 110 eV, and by up to 16% at a few eV.", "formulas": "ZBL, Kr–C and Molière aren't calculations of this pair. They're the general screened Coulomb formulas that simulators of sputtering and implantation use, with the last two on Firsov's screening length, as in SDTrimSP's manual (Mutzke et al., report IPP 2019-02).", "numerical_checks": "A sample of 89 pairs was searched again, about twice as widely. Atoms with open d shells are the hardest to search, and there is one such atom in 39 of those pairs, and two in 14. Of the sample's 1845 distances, the second search was over 0.05 eV lower at 5 (at worst by 0.08 eV, for Mg–La at 2.2 Å, or 4% of its energy of 2.11 eV), and the first at 4 (at worst by 0.12 eV, for Br–Zr at 2 Å, or 7.1% of its energy of -1.67 eV). At 24 test geometries of 12 pairs, a much finer grid, exact integrals on the same density, and dropping fewer nearly dependent functions each moved r²SCAN's repulsion by at most 0.004 eV, and at most 0.7%.", "lab_check": "This sort of pair hasn't been checked against measurements, which we have only for pairs of noble gases. Pairs of noble gases missed our check against 26 curves of 14 pairs, which were fitted to the scattering of fast beams between 1954 and 1974, and mostly come from one review (Leonas, Sov. Phys. Usp. 15, 266 (1973)). At the middles of those curves, from 0.4 to 78 eV, r²SCAN's closest approach is off by a mean 5.4% (the mark was 5%, the signed mean is +3.7% and the worst 13%), CCSD(T)'s by 5.4% and the ZBL formula's by 9.7%. In its changes between pairs, of a mean 0.61 Å, r²SCAN is off by 21% (the mark was a third), with the right sign in 219 of the 222 over 0.1 Å.", "doubts": ["Some of these results are doubtful; see the notes after them."], "free_atoms_in_r²SCAN": {"Sc": {"spin": 1, "highest_filled_level_eV": -3.69}, "I": {"spin": 1, "highest_filled_level_eV": -7.0}}, "energies_eV": [{"distance_Å": 0.25, "r²SCAN": 11306.6, "LDA": 11278.7, "PBE0": 11301.7, "ωB97M-V": 11308.4, "Hartree–Fock": 11328.2, "MP2": 11318.3, "CCSD(T)": 11320.1, "ZBL": 11325.7, "Kr–C": 10950.8, "Molière": 11019.0}, {"distance_Å": 0.3, "r²SCAN": 7306.0, "LDA": 7285.1, "PBE0": 7302.2, "ωB97M-V": 7307.2, "Hartree–Fock": 7319.3, "MP2": 7312.4, "CCSD(T)": 7313.6, "ZBL": 7318.5, "Kr–C": 7106.9, "Molière": 7424.0}, {"distance_Å": 0.35, "r²SCAN": 4933.9, "LDA": 4916.3, "PBE0": 4930.9, "ωB97M-V": 4934.9, "Hartree–Fock": 4945.5, "MP2": 4938.5, "CCSD(T)": 4939.5, "ZBL": 4938.1, "Kr–C": 4804.6, "Molière": 5233.2}, {"distance_Å": 0.4, "r²SCAN": 3468.7, "LDA": 3453.3, "PBE0": 3466.5, "ωB97M-V": 3470.2, "Hartree–Fock": 3480.6, "MP2": 3473.6, "CCSD(T)": 3474.8, "ZBL": 3446.4, "Kr–C": 3351.4, "Molière": 3807.3}, {"distance_Å": 0.45, "r²SCAN": 2526.3, "LDA": 2512.4, "PBE0": 2524.7, "ωB97M-V": 2528.0, "Hartree–Fock": 2538.7, "MP2": 2531.5, "CCSD(T)": 2532.7, "ZBL": 2471.4, "Kr–C": 2397.3, "Molière": 2833.5}, {"distance_Å": 0.5, "r²SCAN": 1883.9, "LDA": 1871.8, "PBE0": 1882.7, "ωB97M-V": 1885.5, "Hartree–Fock": 1896.4, "MP2": 1888.4, "CCSD(T)": 1889.9, "ZBL": 1812.0, "Kr–C": 1751.1, "Molière": 2144.3}, {"distance_Å": 0.6, "r²SCAN": 1058.7, "LDA": 1049.7, "PBE0": 1057.9, "ωB97M-V": 1060.3, "Hartree–Fock": 1068.8, "MP2": 1061.8, "CCSD(T)": 1063.1, "ZBL": 1026.0, "Kr–C": 982.6, "Molière": 1272.2}, {"distance_Å": 0.7, "r²SCAN": 628.4, "LDA": 621.4, "PBE0": 628.1, "ωB97M-V": 630.1, "Hartree–Fock": 638.0, "MP2": 630.7, "CCSD(T)": 632.2, "ZBL": 612.1, "Kr–C": 580.9, "Molière": 779.6}, {"distance_Å": 0.8, "r²SCAN": 399.8, "LDA": 394.0, "PBE0": 399.8, "ωB97M-V": 401.5, "Hartree–Fock": 409.2, "MP2": 401.4, "CCSD(T)": 403.2, "ZBL": 379.7, "Kr–C": 357.1, "Molière": 488.5}, {"distance_Å": 0.9, "r²SCAN": 267.7, "LDA": 262.7, "PBE0": 267.6, "ωB97M-V": 269.0, "Hartree–Fock": 276.2, "MP2": 268.7, "CCSD(T)": 270.3, "ZBL": 242.7, "Kr–C": 226.0, "Molière": 311.1}, {"distance_Å": 1.0, "r²SCAN": 183.3, "LDA": 178.7, "PBE0": 183.2, "ωB97M-V": 184.4, "Hartree–Fock": 191.4, "MP2": 183.9, "CCSD(T)": 185.4, "ZBL": 159.0, "Kr–C": 146.2, "Molière": 200.7}, {"distance_Å": 1.1, "r²SCAN": 124.8, "LDA": 121.4, "PBE0": 125.0, "ωB97M-V": 126.4, "Hartree–Fock": 131.3, "MP2": 125.8, "CCSD(T)": 127.0, "ZBL": 106.4, "Kr–C": 96.22, "Molière": 130.7}, {"distance_Å": 1.2, "r²SCAN": 84.31, "LDA": 81.34, "PBE0": 84.66, "ωB97M-V": 85.85, "Hartree–Fock": 90.17, "MP2": 85.24, "CCSD(T)": 86.29, "ZBL": 72.6, "Kr–C": 64.14, "Molière": 85.89}, {"distance_Å": 1.3, "r²SCAN": 57.91, "LDA": 55.01, "PBE0": 58.14, "ωB97M-V": 59.04, "Hartree–Fock": 63.23, "MP2": 58.32, "CCSD(T)": 59.31, "ZBL": 50.37, "Kr–C": 43.19, "Molière": 56.82}, {"distance_Å": 1.4, "r²SCAN": 39.92, "LDA": 37.6, "PBE0": 40.17, "ωB97M-V": 41.01, "Hartree–Fock": 44.75, "MP2": 40.5, "CCSD(T)": 41.24, "ZBL": 35.49, "Kr–C": 29.32, "Molière": 37.82}, {"distance_Å": 1.5, "r²SCAN": 27.14, "LDA": 25.1, "PBE0": 27.4, "ωB97M-V": 28.11, "Hartree–Fock": 31.5, "MP2": 27.58, "CCSD(T)": 28.21, "ZBL": 25.37, "Kr–C": 20.04, "Molière": 25.3}, {"distance_Å": 1.6, "r²SCAN": 18.0, "LDA": 15.75, "PBE0": 17.97, "ωB97M-V": 18.42, "Hartree–Fock": 21.95, "MP2": 17.87, "CCSD(T)": 18.5, "ZBL": 18.37, "Kr–C": 13.77, "Molière": 17.0}, {"distance_Å": 1.8, "r²SCAN": 6.463, "LDA": 4.647, "PBE0": 6.443, "ωB97M-V": 6.757, "Hartree–Fock": 9.65, "MP2": 6.168, "CCSD(T)": 6.801, "ZBL": 9.975, "Kr–C": 6.587, "Molière": 7.762}, {"distance_Å": 2.0, "r²SCAN": 0.742, "LDA": -0.713, "PBE0": 0.76, "ωB97M-V": 0.973, "Hartree–Fock": 3.143, "MP2": 0.433, "CCSD(T)": 0.975, "ZBL": 5.634, "Kr–C": 3.194, "Molière": 3.588}, {"distance_Å": 2.2, "r²SCAN": -2.067, "LDA": -3.111, "PBE0": -1.882, "ωB97M-V": -1.744, "Hartree–Fock": -0.179, "MP2": -2.198, "CCSD(T)": -1.781, "ZBL": 3.284, "Kr–C": 1.566, "Molière": 1.676}, {"distance_Å": 2.4, "r²SCAN": -3.354, "LDA": -3.982, "PBE0": -3.063, "ωB97M-V": -2.843, "Hartree–Fock": -1.946, "MP2": -2.84, "CCSD(T)": -2.92, "ZBL": 1.962, "Kr–C": 0.774, "Molière": 0.789}], "closest_approach": {"about": "The turning point of a head-on collision with that energy in the centre-of-mass frame, by interpolating each method's energies.", "values": [{"energy_eV": 1, "distance_Å": {"r²SCAN": 1.987, "LDA": 1.917, "PBE0": 1.987, "ωB97M-V": 1.999, "Hartree–Fock": 2.114, "MP2": 1.971, "CCSD(T)": 1.999, "ZBL": 2.673, "Kr–C": 2.327, "Molière": 2.337}, "formulas'_errors_in_%_of_r²SCAN's_distance": {"ZBL": 34.5, "Kr–C": 17.1, "Molière": 17.6}, "of_the_methods_but_Hartree–Fock": {"spread_in_%_of_r²SCAN's_distance": 4.1, "against_ZBL": "all stop the atoms closer together"}}, {"energy_eV": 3, "distance_Å": {"r²SCAN": 1.903, "LDA": 1.847, "PBE0": 1.903, "ωB97M-V": 1.912, "Hartree–Fock": 2.006, "MP2": 1.892, "CCSD(T)": 1.913, "ZBL": 2.234, "Kr–C": 2.018, "Molière": 2.047}, "formulas'_errors_in_%_of_r²SCAN's_distance": {"ZBL": 17.4, "Kr–C": 6.0, "Molière": 7.5}, "of_the_methods_but_Hartree–Fock": {"spread_in_%_of_r²SCAN's_distance": 3.4, "against_ZBL": "all stop the atoms closer together"}}, {"energy_eV": 10, "distance_Å": {"r²SCAN": 1.723, "LDA": 1.685, "PBE0": 1.722, "ωB97M-V": 1.729, "Hartree–Fock": 1.792, "MP2": 1.718, "CCSD(T)": 1.73, "ZBL": 1.799, "Kr–C": 1.686, "Molière": 1.735}, "formulas'_errors_in_%_of_r²SCAN's_distance": {"ZBL": 4.4, "Kr–C": -2.1, "Molière": 0.7}, "of_the_methods_but_Hartree–Fock": {"spread_in_%_of_r²SCAN's_distance": 2.6, "against_ZBL": "all stop the atoms closer together"}}, {"energy_eV": 30, "distance_Å": {"r²SCAN": 1.474, "LDA": 1.457, "PBE0": 1.477, "ωB97M-V": 1.483, "Hartree–Fock": 1.514, "MP2": 1.479, "CCSD(T)": 1.484, "ZBL": 1.45, "Kr–C": 1.394, "Molière": 1.457}, "formulas'_errors_in_%_of_r²SCAN's_distance": {"ZBL": -1.7, "Kr–C": -5.5, "Molière": -1.2}, "of_the_methods_but_Hartree–Fock": {"spread_in_%_of_r²SCAN's_distance": 1.8, "against_ZBL": "all stop the atoms farther apart"}}, {"energy_eV": 100, "distance_Å": {"r²SCAN": 1.156, "LDA": 1.149, "PBE0": 1.157, "ωB97M-V": 1.16, "Hartree–Fock": 1.172, "MP2": 1.159, "CCSD(T)": 1.162, "ZBL": 1.116, "Kr–C": 1.091, "Molière": 1.164}, "formulas'_errors_in_%_of_r²SCAN's_distance": {"ZBL": -3.5, "Kr–C": -5.7, "Molière": 0.6}, "of_the_methods_but_Hartree–Fock": {"spread_in_%_of_r²SCAN's_distance": 1.1, "against_ZBL": "all stop the atoms farther apart"}}, {"energy_eV": 300, "distance_Å": {"r²SCAN": 0.871, "LDA": 0.866, "PBE0": 0.871, "ωB97M-V": 0.872, "Hartree–Fock": 0.878, "MP2": 0.872, "CCSD(T)": 0.873, "ZBL": 0.852, "Kr–C": 0.837, "Molière": 0.908}, "formulas'_errors_in_%_of_r²SCAN's_distance": {"ZBL": -2.2, "Kr–C": -3.8, "Molière": 4.3}, "of_the_methods_but_Hartree–Fock": {"spread_in_%_of_r²SCAN's_distance": 0.8, "against_ZBL": "all stop the atoms farther apart"}}, {"energy_eV": 1000, "distance_Å": {"r²SCAN": 0.61, "LDA": 0.609, "PBE0": 0.61, "ωB97M-V": 0.611, "Hartree–Fock": 0.612, "MP2": 0.611, "CCSD(T)": 0.611, "ZBL": 0.605, "Kr–C": 0.597, "Molière": 0.649}, "formulas'_errors_in_%_of_r²SCAN's_distance": {"ZBL": -0.9, "Kr–C": -2.2, "Molière": 6.2}, "of_the_methods_but_Hartree–Fock": {"spread_in_%_of_r²SCAN's_distance": 0.4, "against_ZBL": "all stop the atoms farther apart"}}, {"energy_eV": 3000, "distance_Å": {"r²SCAN": 0.4223, "LDA": 0.4216, "PBE0": 0.4222, "ωB97M-V": 0.4224, "Hartree–Fock": 0.423, "MP2": 0.4226, "CCSD(T)": 0.4227, "ZBL": 0.4204, "Kr–C": 0.4162, "Molière": 0.4401}, "formulas'_errors_in_%_of_r²SCAN's_distance": {"ZBL": -0.5, "Kr–C": -1.5, "Molière": 4.2}, "of_the_methods_but_Hartree–Fock": {"spread_in_%_of_r²SCAN's_distance": 0.3, "against_ZBL": "all stop the atoms farther apart"}}]}, "momentum_transfer_cross_section": {"about": "The classical scattering integral of 1 − cos θ over the impact area, at that energy in the centre-of-mass frame, by our own quadrature. A calculated curve counts only where it's positive, so the pair's attraction is left out. The nuclear stopping is the energy that the moving atom loses to one at rest, integrated over the impact area, and so is that area times half its loss in a head-on collision. It's for the elements' mean masses, and leaves out electronic stopping.", "values": [{"energy_eV": 100, "area_Å²": {"r²SCAN": 4.97, "LDA": 4.89, "PBE0": 4.98, "ωB97M-V": 5.01, "Hartree–Fock": 5.14, "MP2": 4.99, "CCSD(T)": 5.02, "ZBL": 4.58, "Kr–C": 4.35, "Molière": 4.88}, "formulas'_errors_in_%_of_r²SCAN's_area": {"ZBL": -7.7, "Kr–C": -12.4, "Molière": -1.7}, "nuclear_stopping": {"Sc on I": {"energy_in_the_laboratory_eV": 135, "eV_Å²": {"r²SCAN": 260.0, "ZBL": 240.0}}, "I on Sc": {"energy_in_the_laboratory_eV": 382, "eV_Å²": {"r²SCAN": 734.0, "ZBL": 677.0}}}}, {"energy_eV": 300, "area_Å²": {"r²SCAN": 2.96, "LDA": 2.92, "PBE0": 2.96, "ωB97M-V": 2.97, "Hartree–Fock": 3.02, "MP2": 2.97, "CCSD(T)": 2.98, "ZBL": 2.74, "Kr–C": 2.65, "Molière": 3.08}, "formulas'_errors_in_%_of_r²SCAN's_area": {"ZBL": -7.2, "Kr–C": -10.4, "Molière": 4.2}, "nuclear_stopping": {"Sc on I": {"energy_in_the_laboratory_eV": 406, "eV_Å²": {"r²SCAN": 464.0, "ZBL": 431.0}}, "I on Sc": {"energy_in_the_laboratory_eV": 1147, "eV_Å²": {"r²SCAN": 1310.0, "ZBL": 1220.0}}}}, {"energy_eV": 1000, "area_Å²": {"r²SCAN": 1.48, "LDA": 1.47, "PBE0": 1.48, "ωB97M-V": 1.48, "Hartree–Fock": 1.49, "MP2": 1.48, "CCSD(T)": 1.48, "ZBL": 1.44, "Kr–C": 1.4, "Molière": 1.66}, "formulas'_errors_in_%_of_r²SCAN's_area": {"ZBL": -2.4, "Kr–C": -5.1, "Molière": 12.6}, "nuclear_stopping": {"Sc on I": {"energy_in_the_laboratory_eV": 1354, "eV_Å²": {"r²SCAN": 772.0, "ZBL": 753.0}}, "I on Sc": {"energy_in_the_laboratory_eV": 3823, "eV_Å²": {"r²SCAN": 2180.0, "ZBL": 2130.0}}}}, {"energy_eV": 3000, "area_Å²": {"r²SCAN": 0.743, "LDA": 0.74, "PBE0": 0.742, "ωB97M-V": 0.743, "Hartree–Fock": 0.746, "MP2": 0.744, "CCSD(T)": 0.744, "ZBL": 0.728, "Kr–C": 0.712, "Molière": 0.823}, "formulas'_errors_in_%_of_r²SCAN's_area": {"ZBL": -2.0, "Kr–C": -4.1, "Molière": 10.8}, "nuclear_stopping": {"Sc on I": {"energy_in_the_laboratory_eV": 4063, "eV_Å²": {"r²SCAN": 1170.0, "ZBL": 1140.0}}, "I on Sc": {"energy_in_the_laboratory_eV": 11469, "eV_Å²": {"r²SCAN": 3290.0, "ZBL": 3220.0}}}}]}, "electronic_states": {"about": "In r²SCAN. The screening is the energy as a share of the bare nuclei's repulsion. The spin is the excess of electrons with one spin over those with the other, or 2S. Where S² is well over S(S + 1), the determinant mixes several spin states, and its spin needn't be the true ground state's. Other methods' spins are given where their lowest configuration's differs. A dipole is positive if the second atom's end is. The next configuration's energy is over the lowest's, and is given only where one that was run lies within 1 eV. It has to differ in its numbers of σ, π, δ or φ electrons, or of doubly filled orbitals.", "values": [{"distance_Å": 0.25, "screening": 0.176, "electrons": "28 σ, 30 π, 12 δ, 4 φ", "spin": 2, "S²": 2.01, "highest_filled_level_eV": -4.32, "dipole_D": 0.66, "starts_tried": 28}, {"distance_Å": 0.3, "screening": 0.137, "electrons": "29 σ, 32 π, 12 δ, 1 φ", "spin": 0, "S²": 1.01, "highest_filled_level_eV": -5.38, "dipole_D": 0.66, "next_configuration_eV": 0.29, "starts_tried": 18}, {"distance_Å": 0.35, "screening": 0.108, "electrons": "30 σ, 32 π, 12 δ", "spin": 0, "S²": 0.42, "highest_filled_level_eV": -4.85, "dipole_D": 1.18, "next_configuration_eV": 0.6, "starts_tried": 14}, {"distance_Å": 0.4, "screening": 0.0866, "electrons": "30 σ, 32 π, 12 δ", "spin": 2, "S²": 2.01, "highest_filled_level_eV": -4.79, "dipole_D": -0.43, "starts_tried": 12}, {"distance_Å": 0.45, "screening": 0.0709, "electrons": "30 σ, 32 π, 12 δ", "spin": 0, "S²": 0.6, "highest_filled_level_eV": -4.72, "dipole_D": -2.84, "next_configuration_eV": 0.18, "starts_tried": 13}, {"distance_Å": 0.5, "screening": 0.0588, "electrons": "30 σ, 32 π, 12 δ", "spin": 0, "S²": 0.0, "highest_filled_level_eV": -5.17, "dipole_D": -5.91, "starts_tried": 8}, {"distance_Å": 0.6, "screening": 0.0396, "electrons": "30 σ, 32 π, 12 δ", "spin": 0, "S²": 0.0, "highest_filled_level_eV": -4.27, "dipole_D": -4.59, "starts_tried": 8}, {"distance_Å": 0.7, "screening": 0.0274, "electrons": "30 σ, 32 π, 12 δ", "spin": 0, "S²": 0.0, "highest_filled_level_eV": -4.54, "dipole_D": -2.99, "starts_tried": 10}, {"distance_Å": 0.8, "screening": 0.02, "electrons": "30 σ, 32 π, 12 δ", "spin": 0, "S²": 0.0, "highest_filled_level_eV": -5.07, "dipole_D": -2.73, "starts_tried": 10}, {"distance_Å": 0.9, "screening": 0.015, "electrons": "30 σ, 32 π, 12 δ", "spin": 0, "S²": 0.0, "highest_filled_level_eV": -4.17, "dipole_D": -2.99, "starts_tried": 14}, {"distance_Å": 1.0, "screening": 0.0114, "electrons": "30 σ, 32 π, 12 δ", "spin": 0, "S²": 0.0, "highest_filled_level_eV": -2.92, "dipole_D": -2.63, "next_configuration_eV": 0.28, "starts_tried": 17}, {"distance_Å": 1.1, "screening": 0.00856, "electrons": "31 σ, 33 π, 10 δ", "spin": 4, "S²": 6.01, "highest_filled_level_eV": -3.9, "dipole_D": 0.17, "next_configuration_eV": 0.4, "starts_tried": 16}, {"distance_Å": 1.2, "screening": 0.00631, "electrons": "31 σ, 33 π, 10 δ", "spin": 4, "S²": 6.01, "highest_filled_level_eV": -3.27, "dipole_D": 0.21, "spin_in_other_methods": {"LDA": 2}, "next_configuration_eV": 0.43, "starts_tried": 24}, {"distance_Å": 1.3, "screening": 0.0047, "electrons": "32 σ, 32 π, 10 δ", "spin": 2, "S²": 2.19, "highest_filled_level_eV": -3.37, "dipole_D": -0.14, "spin_in_other_methods": {"Hartree–Fock": 4}, "next_configuration_eV": 0.12, "starts_tried": 24}, {"distance_Å": 1.4, "screening": 0.00349, "electrons": "33 σ, 32 π, 9 δ", "spin": 2, "S²": 2.01, "highest_filled_level_eV": -3.68, "dipole_D": -0.6, "next_configuration_eV": 0.43, "starts_tried": 18}, {"distance_Å": 1.5, "screening": 0.00254, "electrons": "33 σ, 32 π, 9 δ", "spin": 2, "S²": 2.01, "highest_filled_level_eV": -3.32, "dipole_D": -1.8, "spin_in_other_methods": {"LDA": 0, "ωB97M-V": 0, "MP2": 0, "CCSD(T)": 0}, "next_configuration_eV": 0.55, "starts_tried": 18}, {"distance_Å": 1.6, "screening": 0.0018, "electrons": "33 σ, 32 π, 9 δ", "spin": 2, "S²": 2.01, "highest_filled_level_eV": -2.87, "dipole_D": -2.67, "spin_in_other_methods": {"LDA": 0, "PBE0": 0, "ωB97M-V": 0, "Hartree–Fock": 0, "MP2": 0, "CCSD(T)": 0}, "next_configuration_eV": 0.04, "starts_tried": 16}, {"distance_Å": 1.8, "screening": 0.000726, "electrons": "34 σ, 32 π, 8 δ", "spin": 0, "S²": 0.0, "highest_filled_level_eV": -3.58, "dipole_D": -1.96, "next_configuration_eV": 0.19, "starts_tried": 14}, {"distance_Å": 2.0, "screening": 9.25e-05, "electrons": "34 σ, 32 π, 8 δ", "spin": 0, "S²": 0.0, "highest_filled_level_eV": -3.71, "dipole_D": -1.53, "next_configuration_eV": 0.08, "starts_tried": 14}, {"distance_Å": 2.2, "screening": -0.000284, "electrons": "33 σ, 32 π, 9 δ", "spin": 2, "S²": 2.01, "highest_filled_level_eV": -2.95, "dipole_D": -2.94, "spin_in_other_methods": {"LDA": 0, "PBE0": 0, "ωB97M-V": 0, "MP2": 0, "CCSD(T)": 0}, "next_configuration_eV": 0.14, "starts_tried": 15}, {"distance_Å": 2.4, "screening": -0.000502, "electrons": "33 σ, 32 π, 9 δ", "spin": 2, "S²": 2.01, "highest_filled_level_eV": -3.3, "dipole_D": -3.34, "spin_in_other_methods": {"LDA": 0, "ωB97M-V": 0, "CCSD(T)": 0}, "next_configuration_eV": 0.36, "starts_tried": 17}]}, "convergence_with_the_basis": [{"distance_Å": 0.45, "r²SCAN_eV": {"double_zeta": 2564.7, "triple_zeta": 2526.3, "quadruple_zeta": 2520.2}, "triple_over_quadruple_in_%": 0.2}, {"distance_Å": 0.9, "r²SCAN_eV": {"double_zeta": 275.2, "triple_zeta": 267.7, "quadruple_zeta": 266.6}, "triple_over_quadruple_in_%": 0.4}, {"distance_Å": 1.5, "r²SCAN_eV": {"double_zeta": 27.75, "triple_zeta": 27.14, "quadruple_zeta": 27.0}, "triple_over_quadruple_in_%": 0.5}, {"distance_Å": 1.8, "r²SCAN_eV": {"double_zeta": 6.599, "triple_zeta": 6.463, "quadruple_zeta": 6.43}, "triple_over_quadruple_in_%": 0.5}], "against_VASP": {"about": "How close VASP's PAW files can come. These are other runs than those above: r²SCAN without spin and with Fermi smearing of 0.3 eV, for the pair and its atoms, so that both codes treat spin and occupations alike. The values are free energies. VASP had its PBE-made files, a cubic box of 11 Å and the stated cutoff. Its error is against PySCF with all electrons, and includes those of its frozen cores, its overlapping spheres, its cutoff and its box, and that of PySCF's basis. The box's reached 3.5% in tests with Cs, at 3 eV. VASP's error is given as a percentage only where the all-electron repulsion is over 3 eV. A null is a run that didn't converge or finish, as VASP's may not where its spheres overlap far.", "values": [{"distance_Å": 0.9, "all_electrons_eV": 268.1, "VASP_eV": {"Sc and I at 400 eV": 34.16, "Sc_sv and I at 400 eV": 121.6, "Sc_sv_GW and I_sv_GW at 900 eV": 301.5}, "error_in_%": {"Sc and I at 400 eV": -87.3, "Sc_sv and I at 400 eV": -54.6, "Sc_sv_GW and I_sv_GW at 900 eV": 12.5}}, {"distance_Å": 1.0, "all_electrons_eV": 183.5, "VASP_eV": {"Sc and I at 400 eV": 32.0, "Sc_sv and I at 400 eV": 87.44, "Sc_sv_GW and I_sv_GW at 900 eV": 193.6}, "error_in_%": {"Sc and I at 400 eV": -82.6, "Sc_sv and I at 400 eV": -52.3, "Sc_sv_GW and I_sv_GW at 900 eV": 5.5}}, {"distance_Å": 1.1, "all_electrons_eV": 125.5, "VASP_eV": {"Sc and I at 400 eV": 31.32, "Sc_sv and I at 400 eV": 65.96, "Sc_sv_GW and I_sv_GW at 900 eV": 127.3}, "error_in_%": {"Sc and I at 400 eV": -75.0, "Sc_sv and I at 400 eV": -47.5, "Sc_sv_GW and I_sv_GW at 900 eV": 1.4}}, {"distance_Å": 1.2, "all_electrons_eV": 85.32, "VASP_eV": {"Sc and I at 400 eV": 30.62, "Sc_sv and I at 400 eV": 51.62, "Sc_sv_GW and I_sv_GW at 900 eV": 85.69}, "error_in_%": {"Sc and I at 400 eV": -64.1, "Sc_sv and I at 400 eV": -39.5, "Sc_sv_GW and I_sv_GW at 900 eV": 0.4}}, {"distance_Å": 1.3, "all_electrons_eV": 58.44, "VASP_eV": {"Sc and I at 400 eV": 29.05, "Sc_sv and I at 400 eV": 41.23, "Sc_sv_GW and I_sv_GW at 900 eV": 58.65}, "error_in_%": {"Sc and I at 400 eV": -50.3, "Sc_sv and I at 400 eV": -29.5, "Sc_sv_GW and I_sv_GW at 900 eV": 0.4}}, {"distance_Å": 1.4, "all_electrons_eV": 40.58, "VASP_eV": {"Sc and I at 400 eV": 25.93, "Sc_sv and I at 400 eV": 32.51, "Sc_sv_GW and I_sv_GW at 900 eV": 40.55}, "error_in_%": {"Sc and I at 400 eV": -36.1, "Sc_sv and I at 400 eV": -19.9, "Sc_sv_GW and I_sv_GW at 900 eV": -0.1}}, {"distance_Å": 1.5, "all_electrons_eV": 27.69, "VASP_eV": {"Sc and I at 400 eV": 21.42, "Sc_sv and I at 400 eV": 24.45, "Sc_sv_GW and I_sv_GW at 900 eV": 27.57}, "error_in_%": {"Sc and I at 400 eV": -22.6, "Sc_sv and I at 400 eV": -11.7, "Sc_sv_GW and I_sv_GW at 900 eV": -0.4}}, {"distance_Å": 1.6, "all_electrons_eV": 18.27, "VASP_eV": {"Sc and I at 400 eV": 16.2, "Sc_sv and I at 400 eV": 17.24, "Sc_sv_GW and I_sv_GW at 900 eV": 18.16}, "error_in_%": {"Sc and I at 400 eV": -11.4, "Sc_sv and I at 400 eV": -5.6, "Sc_sv_GW and I_sv_GW at 900 eV": -0.6}}, {"distance_Å": 1.8, "all_electrons_eV": 6.729, "VASP_eV": {"Sc and I at 400 eV": 6.804, "Sc_sv and I at 400 eV": 6.752, "Sc_sv_GW and I_sv_GW at 900 eV": 6.657}, "error_in_%": {"Sc and I at 400 eV": 1.1, "Sc_sv and I at 400 eV": 0.4, "Sc_sv_GW and I_sv_GW at 900 eV": -1.1}}, {"distance_Å": 2.0, "all_electrons_eV": 0.955, "VASP_eV": {"Sc and I at 400 eV": 1.016, "Sc_sv and I at 400 eV": 0.998, "Sc_sv_GW and I_sv_GW at 900 eV": 0.92}}, {"distance_Å": 2.2, "all_electrons_eV": -1.798, "VASP_eV": {"Sc and I at 400 eV": -1.839, "Sc_sv and I at 400 eV": -1.77, "Sc_sv_GW and I_sv_GW at 900 eV": -1.812}}]}, "notes_on_the_results": {"doubts": ["At 0.45, 2.4 Å a coupled-cluster amplitude is over 0.25, so one determinant describes the pair poorly, and MP2 and CCSD(T) are less sure there."]}, "run_times": ["a free atom's levels in PySCF, in r²SCAN and then Hartree–Fock, to choose its frozen core, 2 runs (1 atoms): 10 to 15 s each on 16 vCPUs (AMD EPYC).", "all-electron runs of a free atom in PySCF: a search of its configurations in r²SCAN, and then LDA, PBE0, ωB97M-V, Hartree–Fock, MP2 and CCSD(T), 2 runs (1 atoms): 36 to 42 s each on 16 vCPUs (AMD EPYC, Intel Xeon).", "all-electron runs of the pair at each distance in PySCF: a search of its configurations in r²SCAN, and then LDA, PBE0, ωB97M-V, Hartree–Fock, MP2 and CCSD(T) (2 atoms): 6,341 s on 32 vCPUs (Intel Xeon).", "a search of the pair's configurations, in all-electron Hartree–Fock in PySCF (2 atoms): 2,329 s on 16 vCPUs (AMD EPYC).", "all-electron runs of a free atom in PySCF, from each high-spin filling of its s and d orbitals: r²SCAN, LDA, PBE0, ωB97M-V, Hartree–Fock, MP2 and CCSD(T) (1 atoms): 57 s on 16 vCPUs (AMD EPYC).", "all-electron r²SCAN single points without spin in PySCF, of the pair and its atoms (2 atoms): 220 s on 16 vCPUs (AMD EPYC)."]}